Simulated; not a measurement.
{"formula": "Nb2CoZn3", "space_group": "P6_3/mmc", "property": "orbital make-up of the electronic states", "method": {"name": "r²SCAN, with Löwdin's projections of the states", "program": "our DFT code", "known_error": "In our tests on 61 crystals, our DFT code and VASP agreed within 0.05 eV on a centre and 1 point on a share nine times in ten, but another choice of orbitals often changes a share by 10 to 60% of itself, and typically moves a centre by 0.1 eV, or by 0.3 for an early metal's d and 0.7 for a metal's p."}, "notes": ["Our DFT code projects the states on free atoms' orbitals, made orthogonal by Löwdin's method, and our own script averages over energy, so counts and shares are approximate.", "A shell's centre is the mean energy of the middle 80% of its filled states, over all its element's atoms, and its marks are the means around their 10% and 90% points. Its count includes its share of the bonds, so a formally empty shell has one too.", "In our tests against measurement (in arXiv:1505.05245 and arXiv:2007.11150), r²SCAN put the d states of Zn and Cd 1.6 to 3.2 eV too high.", "Energies are from the Fermi level, and states are counted down to −12 eV, or −17 for Nb 4d and Zn 3d. A shell may have gaps between its marks, so its centre is a mean and needn't be a level. Weight in a distant band can pull a mark far out, and the centre too.", "Densities of states are of both spins, and are converged to about 5%, except beside narrow peaks and in dips. Those at the Fermi level are averaged over about 0.1 eV, so beside a steep edge they take in its tail.", "The rest of the states lies in shells that aren't named, such as most elements' outer s, or in no orbital, as between the atoms. Most metals' empty p shells aren't projected on, so their neighbours' counts and shares take in part of that weight.", "The remaining notes are on the crystal's structure and ground state.", "r²SCAN puts the magnetic metals Cr, Fe and Co too low in energy beside many of their compounds, so one that has been made can seem unstable, most of all where that element is among its competing phases.", "r²SCAN can give a metal moments that are too large, or that the real one lacks, and can choose the wrong order."], "values": {"filled_shells": {"Nb 4d": {"electrons_per_atom": 4.7, "centre_eV": -1.6, "lower_mark_eV": -5.0, "upper_mark_eV": -0.3}, "Co 3d": {"electrons_per_atom": 7.8, "centre_eV": -2.23, "lower_mark_eV": -3.7, "upper_mark_eV": -0.8}, "Zn 3d": {"electrons_per_atom": 9.9, "centre_eV": -7.32, "lower_mark_eV": -8.0, "upper_mark_eV": -6.8}}, "states_at_the_fermi_level_per_eV_per_atom": 0.64, "mean_states_per_eV_per_atom_in_ranges_from_the_fermi_level": {"−1.5 to 0 eV": 1.04, "−0.3 to 0 eV": 0.74, "0 to 0.3 eV": 0.52, "0 to 1.5 eV": 0.5}, "shares_at_the_fermi_level_percent": {"Nb 4d": 63, "Co 3d": 15, "Zn 3d": 2, "the rest": 20}, "states_at_the_fermi_level_per_eV_per_atom_of_its_element": {"Nb 4d": 1.22, "Co 3d": 0.59, "Zn 3d": 0.02}}, "structure": {"cell": {"a": 4.928, "c": 8.17}, "sites": [["Nb", "4f", "1/3", "2/3", 0.0615], ["Co", "2a", 0, 0, 0], ["Zn", "6h", 0.831, 0.662, 0.25]], "relaxed_in": "r²SCAN", "starting_structure": "a calculated one from the Alexandria database"}, "ground_state": {"method": "r²SCAN", "program": "our DFT code", "energy_above_hull_meV_per_atom": 58, "magnetic_order": "antiferromagnetic"}, "notes_on_the_results": {"notes": ["Within 1.5 eV of the Fermi level the density of states, per eV and atom and averaged over about 0.1 eV, is highest (1.45) at −0.60 eV. It stays above half of that from −1.68 to −0.18 eV, which reaches beyond those 1.5 eV. Within 1.5 eV of the Fermi level it is lowest (0.33) at +1.35 eV."]}, "run_times": {"this_property": ["Our DFT code, r²SCAN single point with density of states (12 atoms, 320 k-points, 1,800-point k-mesh for the density of states, spin-polarised): 60 s on 16 vCPUs (Intel Xeon)."]}}